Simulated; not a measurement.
{"formula": "YMnO4", "space_group": "I4_1/amd", "property": "relaxed structure and formation energy", "method": {"name": "r²SCAN+U (U = 1.7 eV on Mn)", "program": "dft", "known_error": "On oxides and halides with a U in our tests, it missed measured formation enthalpies by 0.03 eV per atom and volumes by 1% on average. Its competing phases and elements may have used any of our builds. Put on one zero, their energies agreed within 0.13 meV per atom in nine of ten, but about one magnetic run in fifty ended in another state."}, "notes": ["A learned potential took the relaxation's first steps, and DFT finished it. No distortion of lower symmetry was looked for, except any that an order of spins or orbitals brings, so the crystal may be unstable against one.", "The hull is built from a list of measured and predicted phases of these elements, in the same method. Most of those were relaxed by a learned potential and then loosely by DFT, which in a few left the potential's cell as it was.", "The energies of the metals with a U, and of O₂, F₂ and Cl₂, each have a shift that is fitted to measured formation enthalpies.", "The formation energy is relative to hcp Y (ferromagnetic in r²SCAN, unlike the real metal; the moments lower that metal by about 40 meV per Y atom), Mn's fitted energy and O₂'s fitted energy.", "Our list of phases has no other structure of this formula, so none was compared.", "In our tests on oxides, the gap in r²SCAN with a U missed measured ones by 0.5 eV on average, and was about as often too wide as too narrow.", "r²SCAN+U can choose the wrong magnetic order, or give one to a crystal that really has none."], "caution": "Some of these results are doubtful; see the notes after them.", "values": {"formation_energy_eV_per_atom": -2.531, "energy_above_hull_meV_per_atom": 133, "band_gap_eV": 1.71, "gap_is_direct": false, "least_direct_gap_eV": 1.85, "density_g_per_cm3": 4.4, "volume_Å3_per_atom": 13.07, "magnetic_order": "antiferromagnetic", "kind_of_order_is_decided_in_this_method": true, "net_moment_μB_per_formula_unit": 0.0, "dimensions_of_bonding": 3, "is_polar": false, "nearest_neighbours_Å": {"Mn–O": 1.69, "Y–O": 2.31}, "neighbours": {"Y": "8 O (4 at 2.31 and 4 at 2.39 Å)", "Mn": "4 O at 1.69 Å [MnO₄ tetrahedron, angles 99 to 115°]", "O": "1 Mn at 1.69 Å and 2 Y at 2.31 and 2.39 Å"}, "shortest_distances_of_other_pairs_Å": {"Y–Mn": 3.11, "Y–Y": 3.88, "Mn–Mn": 3.88}, "lowest_mixture_of_other_formulas": [{"formula": "Y2Mn2O7", "space_group": "Fd-3m", "share_of_atoms": 0.917, "formation_energy_eV_per_atom": -2.906, "structure_is_from": "the Materials Project"}, {"formula": "O2", "share_of_atoms": 0.083}], "energy_above_that_mixture_meV_per_atom": 133}, "structure": {"origin_choice": 2, "cell": {"a": 7.105, "c": 6.214}, "sites": [["Y", "4a", 0, 0.75, 0.125], ["Mn", "4b", 0, 0.25, 0.375], ["O", "16h", 0, 0.069, 0.1993]], "relaxed_in": "r²SCAN+U (U = 1.7 eV on Mn)", "before_relaxation": {"source": "a calculated one from the Alexandria database", "space_group": "I4_1/amd", "origin_choice": 2, "cell": {"a": 7.207, "c": 6.275}, "sites": [["Y", "4a", 0, 0.75, 0.125], ["Mn", "4b", 0, 0.25, 0.375], ["O", "16h", 0, 0.069, 0.1973]]}}, "notes_on_the_results": {"notes": ["Through its 8 O, Y shares edges with 4 Y and 2 Mn, and corners with 4 Mn. Through its 4 O, Mn shares edges with 2 Y, and corners with 4 Y.", "The relaxed crystal is itself among the listed phases, one built by analogy with a form of YVO₄.", "In rougher runs, whose k-points may differ, another magnetic order lies only 1.4 meV per Mn above the one that is given, and has a gap in r²SCAN+U that is about 0.4 eV narrower.", "Occupations of the d shells' natural orbitals, out of 1 for each spin, with U = 1.7 eV on Mn: Mn, majority 0.99 × 2, 0.48, 0.47 × 2 and minority 0.39 × 2, 0.36, 0.27, 0.25.", "The electrons with a U may settle in several states, and this is the lowest that a search found in this cell.", "The band gap is indirect, from the zone-boundary point k = (1, 0, 0) to Γ. The least direct gap lies at a point near k = (0.01, 0, 0.77). Here k is in the reciprocal axes of the conventional cell."]}, "run_times": {"relaxation_and_ground_state": ["The learned potential PET-OMat, first guess at the structure, which DFT may not use (12 atoms): 9 s on 4 vCPUs (AMD EPYC).", "r²SCAN+U single point, 15 runs: from 7 s (12 atoms, 45 k-points, light settings) to 26 s (12 atoms, 256 k-points, spin-polarised) on 4 vCPUs (AMD EPYC), summing to 3.5 min.", "r²SCAN+U single point (48 atoms, 16 k-points, spin-polarised, light settings): 16 s on 16 vCPUs (AMD EPYC).", "r²SCAN+U search for the lowest filling of the orbitals, 2 runs (12 atoms, 3×3×3 k-mesh, spin-polarised, light settings): 10 to 17 s each on 4 vCPUs (AMD EPYC).", "r²SCAN+U relaxation (12 atoms, 4×4×4 k-mesh, spin-polarised, 6 steps): 20 s on 4 vCPUs (AMD EPYC).", "r²SCAN+U single point with band energies, 3 runs (12 atoms, 256 k-points, spin-polarised): from 12 s (bands at 27 k-points) to 13 s (bands at 34 k-points) on 16 vCPUs (AMD EPYC), summing to 38 s.", "Together these used 32 vCPU-minutes."]}}